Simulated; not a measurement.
{"formula": "V2WMo", "space_group": "F-43m", "property": "relaxed structure and formation energy", "method": {"name": "r²SCAN", "program": "dft", "known_error": "On alloys and other crystals with few anions or none in our tests, it missed measured formation enthalpies by 0.05 eV per atom and volumes by 1.5% on average. Its competing phases and elements may have used any of our builds. Put on one zero, their energies agreed within 0.13 meV per atom in nine of ten, but about one magnetic run in fifty ended in another state."}, "notes": ["A learned potential took the relaxation's first steps, and DFT finished it. No distortion of lower symmetry was looked for, except any that an order of spins or orbitals brings, so the crystal may be unstable against one.", "The values with spin–orbit coupling rest on a further run, with no atom moved. All the others leave it out.", "The hull is built from a list of measured and predicted phases of these elements, in the same method. Most of those were relaxed by a learned potential and then loosely by DFT, which in a few left the potential's cell as it was.", "In our tests the cohesive energies of 22 transition metals missed by 0.4 eV per atom on average, and a compound carries its elements' errors in proportion.", "The states at the Fermi level are averaged over about 0.1 eV.", "A label such as V1 counts that element's sites, in the structure's order.", "The formation energy is relative to bcc V, bcc W and bcc Mo."], "structure": {"cell": {"a": 6.141}, "sites": [["V", "4a", 0, 0, 0], ["V", "4c", 0.25, 0.25, 0.25], ["W", "4b", 0.5, 0.5, 0.5], ["Mo", "4d", 0.75, 0.75, 0.75]], "relaxed_in": "r²SCAN", "before_relaxation": {"source": "a calculated one from the Open Quantum Materials Database", "space_group": "F-43m", "cell": {"a": 6.164}, "sites": [["V", "4a", 0, 0, 0], ["V", "4c", 0.25, 0.25, 0.25], ["W", "4b", 0.5, 0.5, 0.5], ["Mo", "4d", 0.75, 0.75, 0.75]]}}, "values": {"formation_energy_eV_per_atom": -0.093, "energy_above_hull_meV_per_atom": 18, "cohesive_energy_eV_per_atom": 5.83, "band_gap_eV": 0.0, "states_at_fermi_level_per_eV_per_atom": 0.89, "unenhanced_sommerfeld_coefficient_mJ_per_K2_per_mol_of_atoms": 2.1, "density_g_per_cm3": 10.95, "volume_Å3_per_atom": 14.47, "magnetic_order": "none", "formation_energy_with_spin_orbit_eV_per_atom": -0.086, "band_gap_with_spin_orbit_eV": 0.0, "states_at_fermi_level_with_spin_orbit_per_eV_per_atom": 0.89, "dimensions_of_bonding": 3, "is_polar": false, "nearest_neighbours_Å": {"V–Mo": 2.66, "V–V": 2.66, "V–W": 2.66}, "neighbours": {"V1": "4 V at 2.66 Å, 4 Mo at 2.66 Å and 6 W at 3.07 Å", "V2": "4 V at 2.66 Å, 4 W at 2.66 Å and 6 Mo at 3.07 Å", "W": "10 V (4 at 2.66 and 6 at 3.07 Å) and 4 Mo at 2.66 Å", "Mo": "10 V (4 at 2.66 and 6 at 3.07 Å) and 4 W at 2.66 Å"}, "lowest_mixture_of_other_formulas": [{"formula": "V3Mo2", "space_group": "R-3m", "share_of_atoms": 0.625, "formation_energy_eV_per_atom": -0.121, "structure_is_by_analogy": true}, {"formula": "VW2", "space_group": "I4/mmm", "share_of_atoms": 0.375, "formation_energy_eV_per_atom": -0.096, "structure_is_from": "OQMD"}], "energy_above_that_mixture_meV_per_atom": 18}, "notes_on_the_results": {"notes": ["Another structure of this formula, one from the Materials Project in space group Fm-3m, lies 8 meV per atom below the crystal. That structure has a formation energy of −0.102 eV per atom and 14.4 Å³ per atom, and is listed with 4 atoms in its primitive cell. On its own mesh of k-points, that structure's gap is zero in r²SCAN.", "No lower state came from starting with parallel or opposed spins."]}, "run_times": {"relaxation_and_ground_state": ["The learned potential PET-OMat, first guess at the structure, which DFT may not use (4 atoms): 14 s on 4 vCPUs (AMD EPYC).", "r²SCAN single point, 9 runs: from 5 s (4 atoms, 8×8×8 k-mesh, light settings) to 36 s (8 atoms, 256 k-points, spin-polarised, light settings) on 4 vCPUs (Intel Xeon), summing to 2.1 min.", "r²SCAN relaxation, 2 runs (4 atoms): 12 s (9×9×9 k-mesh, 4 steps) and 16 s (15×15×15 k-mesh, 5 steps) on 4 vCPUs (Intel Xeon).", "r²SCAN single point with band energies (4 atoms, 9×9×9 k-mesh, bands at 132 k-points): 14 s on 4 vCPUs (Intel Xeon).", "r²SCAN single point with density of states (4 atoms, 13×13×13 k-mesh): 14 s on 4 vCPUs (Intel Xeon).", "r²SCAN+SOC single point with density of states (4 atoms, 13×13×13 k-mesh): 12 s on 16 vCPUs (Intel Xeon).", "Together these used 16 vCPU-minutes."]}}